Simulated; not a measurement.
{"formula": "Cs2NaFeCl6", "space_group": "Fm-3m", "property": "relaxed structure and ground state", "method": {"name": "r²SCAN", "program": "ABINIT 10.8.3", "in_general": "The crystal is relaxed with density functional theory in ABINIT, a plane-wave PAW code, using r²SCAN, a meta-GGA functional, with spin. DFT starts from a learned potential's guess (PET-MAD or PET-OMat) where that lies near the starting structure, and from the starting structure too where the guess goes far. A few collinear magnetic orders are tried wherever a moment survives, and the relaxation keeps the starting symmetry unless such an order lowers it. All this is at 0 K, for perfectly ordered crystals, without zero-point energy, spin–orbit coupling, a Hubbard U or long-range dispersion forces. ABINIT's PAW files are the JTH set, which was made with PBE."}, "values": {"volume_Å3_per_atom": 27.92, "density_g_per_cm3": 3.31, "formation_energy_eV_per_atom": -1.842, "band_gap_eV": 1.69, "least_direct_gap_eV": 1.69, "magnetic_order": "antiferromagnetic", "net_spin_moment_μB_per_formula_unit": 0.0, "largest_atomic_spin_moment_μB": 4.01}, "structure": {"cell": {"a": 10.376}, "sites": [["Cs", "8c", 0.25, 0.25, 0.25], ["Na", "4a", 0, 0, 0], ["Fe", "4b", 0.5, 0.5, 0.5], ["Cl", "24e", 0.2684, 0, 0]], "relaxed_in": "r²SCAN", "starting_structure": "a measured one from the Crystallography Open Database", "before_relaxation": {"space_group": "Fm-3m", "cell": {"a": 10.34}, "sites": [["Cs", "8c", 0.25, 0.25, 0.25], ["Na", "4a", 0, 0, 0], ["Fe", "4b", 0.5, 0.5, 0.5], ["Cl", "24e", 0.2696, 0, 0]]}}, "measured": ["Measured at 300 K: a = 10.340 Å (Wei et al., Journal of Materials Chemistry C, 2017; COD 7236989). The relaxed volume is 1.1% larger. In the measured cell, the relaxed fractional coordinates put every atom within 0.02 Å of its measured place."], "notes_on_the_results": {"notes": ["Relaxed Cs₂NaFeCl₆: space group Fm-3m, 10 atoms in the primitive cell, 27.92 Å³ per atom, 3.31 g/cm³", "Neighbours: Cs has 12 Cl at 3.67 Å [CsCl₁₂ cuboctahedron]. Na has 6 Cl at 2.79 Å [NaCl₆ octahedron]. Fe has 6 Cl at 2.40 Å [FeCl₆ octahedron]. Cl has 1 Fe at 2.40 Å, 1 Na at 2.79 Å and 4 Cs at 3.67 Å.", "Formation energy: −1.842 eV per atom, from bcc Cs (space group Im-3m), bcc Na (space group Im-3m), ferromagnetic bcc Fe (space group Im-3m) and Cl₂ molecules.", "Magnetism: antiferromagnetic, with no net moment. Spins are opposed in 2/3 of the Fe–Fe pairs at 7.34 Å and in none at 10.38 Å. The spins form alternating (100) layers, 5.2 Å apart. The moments within atomic spheres, whose radii are about 0.4 of each atom's shortest bond and so grow with it, are Fe ±4.01, Cl ±0.11 μB.", "This is the lowest state found from four collinear starts. On the structure relaxed from parallel spins, rougher runs with fewer k-points give the states these energies in meV per Fe, by the share of Fe–Fe pairs that are opposed: this order (2/3 at 7.34 Å), −13.3; parallel, 0; half at 7.34 Å, +0.3; no moments, +2357. With each relaxed and with the full k-points, this state lies 7.2 meV per Fe below parallel spins. In the list, the state at +2357 is a metal.", "This order strains the crystal by up to 0.3%, which is averaged out in the structure above.", "Band gap (r²SCAN): 1.69 eV, direct. That is in the zone of the magnetic cell, which is twice as large as the crystal's primitive cell and folds its bands."]}, "run_times": {"this_calculation": ["ABINIT, r²SCAN single point, 10 runs: from 48 s (10 atoms, 16 k-points, light settings) to 3.6 h (20 atoms, 36 k-points, spin-polarised) on 16 vCPUs, summing to 6.3 h.", "The learned potential PET-OMat, finite-difference Hessian to precondition DFT's relaxation, 2 runs: 9 s (20 atoms) and 15 s (10 atoms) on 4 vCPUs (AMD EPYC).", "ABINIT, r²SCAN relaxation, 3 runs (spin-polarised, 3 steps): from 14 min (10 atoms, 4×4×4 k-mesh) to 27 min (20 atoms, 8 k-points) on 16 vCPUs (AMD EPYC), summing to 61 min.", "ABINIT, r²SCAN single point with band energies (20 atoms, 32 k-points, bands at 44 k-points, spin-polarised): 31 min on 16 vCPUs (AMD EPYC).", "Together these used 126 vCPU-hours."]}}